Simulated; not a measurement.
{"formula": "Sr2AuF6", "space_group": "Cmce", "property": "Mössbauer parameters", "of": {"nucleus": "197Au"}, "method": {"name": "r²SCAN", "program": "dft", "known_error": "Those of linear gold(I) were 11 to 38% too small, and those of square-planar gold(III) up to 1.9 mm/s off, most of all where the measured one is near zero. These runs use the DFT code's usual PAW data, as the ground state did."}, "notes": ["The hyperfine field rests on the calculated magnetic order, leaves out its orbital and dipolar parts, which can be as large, and isn't given as a value. It has hardly been tested at this nucleus, and may be several times off.", "Spin–orbit coupling is left out, which can move the gradients at and beside Au. In our tests it moved some heavy elements' by next to nothing, and Bi's in Bi₂Se₃ by over half.", "The gradients are those of the magnetic state, whose order, uneven filling of the orbitals or slight distortion can give a site a gradient or an asymmetry that the structure's symmetry forbids.", "The line was fitted to shifts from −1.47 to +2.45 mm/s, so one outside that range may be further off.", "The remaining notes are on the crystal's structure and ground state.", "With spin–orbit coupling a gap in r²SCAN is usually too narrow, so it needn't be nearer the real one than the gap without.", "r²SCAN can choose the wrong magnetic order, or give one to a crystal that really has none."], "caution": "The crystal's structure or ground state is in some doubt; see the notes after the results.", "structure": {"cell": {"a": 17.126, "b": 5.802, "c": 5.798}, "sites": [["Sr", "8d", 0.3337, 0, 0], ["Au", "4a", 0, 0, 0], ["F", "8e", 0.25, 0.2428, 0.25], ["F", "16g", 0.0887, 0.1785, 0.821]], "relaxed_in": "r²SCAN", "starting_structure": "a guess, made by putting other elements into another crystal's structure, and relaxing or resizing it with learned potentials"}, "values": {"sites": {"Au": {"isomer_shift_mm_per_s": null, "quadrupole_splitting_mm_per_s": 0.23, "Vzz_1e21_V_per_m2": 2.07, "asymmetry": 0.58, "Vzz_axis": "at 46° to its shortest bond (to F)", "contact_hyperfine_field_T": null}}}, "ground_state": {"method": "r²SCAN", "program": "dft", "energy_above_hull_meV_per_atom": 40, "magnetic_order": "antiferromagnetic", "kind_of_order_is_decided_in_this_method": false}, "notes_on_the_results": {"notes": ["The parameters are for atoms at rest. Velocities are for the γ ray of 77.3 keV. The splitting has the sign of eQVzz, for the ground level's tabulated quadrupole moment Q of +547 mb (Stone, IAEA, INDC(NDS)-0833, 2021).", "At Au the isomer shift comes out as −4.53 mm/s.", "At Au the calculation gives a contact hyperfine field of size 177.8 T.", "By Löwdin's projections in the DFT code, Au's d orbitals hold 9.23 electrons, and dxy + dx²−y² − (dxz + dyz)/2 − dz² is +0.26, with z along the axis of Vzz. These counts move charge from anions to cations, so they compare only between sites with like neighbours, and to about 0.03 electron. A positive imbalance makes Vzz more positive, but uneven p orbitals, which aren't counted, often outweigh it.", "The isomer shift is against a source in Pt, from the density at the nucleus by a straight line that is fitted to the measured shifts of 12 sites. It misses those by nearly a fifth of their range, so the shift isn't given as a value.", "The remaining notes are on the crystal's structure and ground state.", "The magnetic order is undecided, since the lowest states are too close to rank with confidence.", "Without a U, the gap in r²SCAN of a compound with moments on an open d shell can be several times too narrow."]}, "run_times": {"this_property": ["r²SCAN single point with electric field gradients (18 atoms, 160 k-points, spin-polarised): 82 s on 4 vCPUs (Intel Xeon).", "r²SCAN single point (18 atoms, 160 k-points, spin-polarised): 38 s on 16 vCPUs (AMD EPYC).", "Together these used 16 vCPU-minutes."]}}